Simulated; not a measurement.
{"formula": "YMn8Fe4", "space_group": "Cm", "property": "phonon spectrum", "method": {"name": "harmonic phonons by finite displacements in r²SCAN", "program": "The DFT code for the forces and phonopy 4.13 for the interpolation, with our own scripts for the force constants and sums", "known_error": "In our tests on crystals that r²SCAN makes magnetic metals, the highest optical frequency at Γ, without any longitudinal shift, was typically 4% from the measured one and at worst 19% (12 crystals), but it gave a stable ferromagnet (hcp Co) a large imaginary mode in two programs."}, "notes": ["The force constants are from frozen waves at 14 distinct wavevectors, on a superlattice that is at least 17 Å across.", "The k-mesh stands for a supercell 39 Å across, and not the 48 or more that we aim at in a metal, to keep within our limits on one calculation's memory and time.", "The electrons are smeared by 0.15 eV, which weakens any anomaly that comes from the Fermi surface.", "The sums over the modes are given whether or not the crystal survives to each temperature, and leave out anharmonicity, thermal expansion, the electrons' part and the spins' part.", "The forces are those of its calculated ferrimagnetic order at 0 K.", "The k-points can move a metal's low modes far: in our tests a denser mesh raised one by half in one metal, and made a large imaginary one real in another.", "An instability that the Fermi surface causes between the calculated wavevectors could be missed, as could a weak one to a uniform strain.", "The Debye temperature is that of a Debye spectrum with the same mean frequency, and can lie far from the usual one, which rests on the sound waves.", "The dispersion's lines are in the reciprocal axes of the conventional cell, and run from Γ up to the wave that doubles the primitive cell. A point with * is interpolated, which is least sure for the lowest branches, and can make a real mode imaginary.", "Wavevectors q are in the reciprocal axes of the conventional cell.", "The remaining notes are on the crystal's structure and ground state.", "r²SCAN puts the magnetic metals Cr, Fe and Co too low in energy beside many of their compounds, so one that has been made can seem unstable, most of all where that element is among its competing phases.", "r²SCAN can give a metal moments that are too large, or that the real one lacks, and can choose the wrong order.", "r²SCAN's large moments on Mn made several metals' volumes over 5% too large in our tests."], "values": {"has_imaginary_modes": false, "highest_frequency_cm-1": 323, "optical_frequencies_at_gamma_cm-1": [118, 119, 124, 124, 133, 134, 140, 149, 160, 163, 164, 167, 171, 177, 181, 184, 185, 188, 192, 198, 204, 207, 215, 219, 222, 223, 227, 228, 229, 239, 250, 254, 255, 265, 304, 306], "frequencies_at_zone_boundary_cm-1": {"q = (1, 0, 1/2)": [67, 81, 87, 95, 115, 118, 127, 131, 137, 140, 145, 148, 151, 156, 163, 164, 170, 175, 182, 186, 189, 190, 191, 204, 210, 214, 216, 224, 226, 229, 234, 241, 244, 248, 251, 253, 267, 302, 309], "q = (1, 0, 0)": [74, 89, 92, 96, 98, 100, 108, 115, 145, 146, 149, 152, 156, 165, 166, 171, 172, 175, 177, 181, 189, 192, 196, 204, 210, 220, 222, 222, 224, 229, 232, 237, 238, 243, 248, 253, 275, 287, 323], "q = (0, 0, 1/2)": [74, 79, 85, 95, 108, 118, 125, 126, 131, 136, 143, 149, 150, 154, 168, 172, 175, 176, 180, 188, 189, 190, 197, 203, 206, 212, 212, 224, 230, 233, 234, 238, 239, 247, 253, 253, 268, 300, 308], "q = (1/2, 1/2, 1/2)": [101, 104, 106, 116, 119, 125, 130, 141, 147, 149, 150, 152, 157, 161, 165, 168, 171, 177, 181, 184, 188, 196, 197, 202, 206, 209, 214, 217, 220, 227, 234, 241, 244, 246, 255, 262, 278, 281, 296], "q = (1/2, 1/2, 0)": [106, 106, 107, 116, 117, 122, 131, 142, 144, 148, 152, 153, 160, 163, 167, 170, 174, 176, 179, 184, 185, 190, 197, 204, 206, 210, 215, 219, 223, 224, 233, 239, 244, 248, 252, 259, 280, 284, 296]}, "dispersion_cm-1": {"(ζ, 0, 0)": {"ζ = 0": [0, 0, 0, 118, 119, 124, 124, 133, 134, 140, 149, 160, 163, 164, 167, 171, 177, 181, 184, 185, 188, 192, 198, 204, 207, 215, 219, 222, 223, 227, 228, 229, 239, 250, 254, 255, 265, 304, 306], "ζ = 1/2": [49, 53, 96, 104, 109, 115, 117, 130, 135, 143, 145, 153, 155, 161, 167, 170, 173, 180, 180, 182, 187, 189, 194, 205, 211, 213, 221, 223, 226, 228, 233, 238, 239, 249, 249, 252, 271, 295, 315], "ζ = 1": [74, 89, 92, 96, 98, 100, 108, 115, 145, 146, 149, 152, 156, 165, 166, 171, 172, 175, 177, 181, 189, 192, 196, 204, 210, 220, 222, 222, 224, 229, 232, 237, 238, 243, 248, 253, 275, 287, 323]}, "(0, ζ, 0)": {"ζ = 0": [0, 0, 0, 118, 119, 124, 124, 133, 134, 140, 149, 160, 163, 164, 167, 171, 177, 181, 184, 185, 188, 192, 198, 204, 207, 215, 219, 222, 223, 227, 228, 229, 239, 250, 254, 255, 265, 304, 306], "ζ = 1/2": [96, 100, 111, 114, 117, 129, 136, 142, 143, 150, 151, 154, 158, 160, 167, 172, 174, 179, 182, 184, 192, 192, 194, 204, 205, 207, 211, 214, 218, 223, 239, 243, 245, 246, 255, 262, 279, 281, 295], "ζ = 1": [74, 89, 92, 96, 98, 100, 108, 115, 145, 146, 149, 152, 156, 165, 166, 171, 172, 175, 177, 181, 189, 192, 196, 204, 210, 220, 222, 222, 224, 229, 232, 237, 238, 243, 248, 253, 275, 287, 323]}, "(0, 0, ζ)": {"ζ = 0": [0, 0, 0, 118, 119, 124, 124, 133, 134, 140, 149, 160, 163, 164, 167, 171, 177, 181, 184, 185, 188, 192, 198, 204, 207, 215, 219, 222, 223, 227, 228, 229, 239, 250, 254, 255, 265, 304, 306], "ζ = 1/4*": [40, 47, 62, 106, 115, 123, 125, 130, 132, 139, 149, 154, 157, 164, 166, 170, 174, 180, 183, 184, 187, 192, 196, 204, 209, 212, 215, 223, 225, 232, 233, 234, 236, 249, 254, 255, 266, 302, 307], "ζ = 1/2": [74, 79, 85, 95, 108, 118, 125, 126, 131, 136, 143, 149, 150, 154, 168, 172, 175, 176, 180, 188, 189, 190, 197, 203, 206, 212, 212, 224, 230, 233, 234, 238, 239, 247, 253, 253, 268, 300, 308]}}, "density_of_states": {"bin_width_cm-1": 20, "percent_of_modes": [0, 0, 1, 2, 3, 7, 9, 12, 13, 13, 11, 11, 10, 3, 3, 2, 0]}, "mean_frequency_cm-1": 186, "mean_frequency_by_element_cm-1": {"Y": 137, "Mn": 183, "Fe": 204}, "debye_temperature_of_the_mean_frequency_K": 356, "widest_gap_cm-1": 0, "zero_point_energy_meV_per_atom": 34.5, "vibrational_free_energy_meV_per_atom": {"50 K": 34, "100 K": 32, "200 K": 16, "298 K": -10, "600 K": -132, "1000 K": -354}, "vibrational_entropy_J_per_K_mol_atoms": {"50 K": 1.7, "100 K": 8.3, "200 K": 20.9, "298 K": 29.9, "600 K": 46.7, "1000 K": 59.3}, "isochoric_heat_capacity_J_per_K_mol_atoms": {"50 K": 4.9, "100 K": 14.3, "200 K": 21.4, "298 K": 23.2, "600 K": 24.5, "1000 K": 24.8}, "isochoric_specific_heat_at_298_K_J_per_g_K": 0.402, "mean_on_site_force_constant_N_per_m": {"Y": 107, "Mn": 116, "Fe": 149}, "rms_displacement_along_one_axis_at_298_K_Å": {"Y": 0.078, "Mn": 0.078, "Fe": 0.072}, "rms_displacement_along_one_axis_at_0_K_Å": {"Y": 0.039, "Mn": 0.043, "Fe": 0.041}, "rms_displacement_by_axis_at_298_K_Å": {"Y": {"a": 0.08, "b": 0.073, "c": 0.079}, "Mn": {"a": 0.077, "b": 0.079, "c": 0.077}, "Fe": {"a": 0.073, "b": 0.068, "c": 0.074}}}, "structure": {"cell": {"a": 12.396, "b": 4.834, "c": 8.734, "beta": 134.78}, "sites": [["Y", "2a", 0, 0, 0], ["Mn", "2a", 0.0006, 0, 0.6451], ["Mn", "2a", 0.0126, 0, 0.3712], ["Mn", "2a", 0.2847, 0, 0.7947], ["Mn", "2a", 0.3554, 0, 0.3706], ["Mn", "2a", 0.507, 0, 0.8043], ["Mn", "2a", 0.5086, 0, 0.2376], ["Mn", "2a", 0.6392, 0, 0.654], ["Mn", "2a", 0.7244, 0, 0.2389], ["Fe", "4b", 0.2546, 0.2443, 0.0152], ["Fe", "4b", 0.2612, 0.2508, 0.5286]], "relaxed_in": "r²SCAN", "starting_structure": "a calculated one from the Materials Project"}, "ground_state": {"method": "r²SCAN", "program": "dft", "energy_above_hull_meV_per_atom": 66, "magnetic_order": "ferrimagnetic"}, "notes_on_the_results": {"notes": ["The zone's boundary is listed only where a wave doubles the cell. The softest mode there has 58% of its kinetic energy on Mn, 24% on Fe and 19% on Y, and moves the atoms mostly along b.", "The spectrum has no gap wider than 6 cm⁻¹.", "The remaining notes are on the crystal's structure and ground state.", "The crystal's relaxation began in space group I4/mmm with 13 atoms in the primitive cell, and didn't keep that symmetry."]}, "run_times": {"this_property": ["r²SCAN single point, 443 runs (spin-polarised): from 46 s (13 atoms, 256 k-points) to 21 min (52 atoms, 64 k-points) on 16 vCPUs, summing to 36 h.", "phonopy, phonon spectrum and thermal properties from given force constants (13 atoms): 3 s on 4 vCPUs (Intel Xeon).", "phonopy, phonon density of states from given force constants (13 atoms): 2 s on 4 vCPUs (Intel Xeon).", "phonopy, phonon dispersion from given force constants (13 atoms): 1 s on 4 vCPUs (Intel Xeon).", "Together these used 574 vCPU-hours."]}}